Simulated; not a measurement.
{"formula": "BaNi2As4", "space_group": "Fddd", "property": "relaxed structure and formation energy", "method": {"name": "r²SCAN", "program": "dft", "known_error": "On compounds other than oxides and halides in our tests, it missed measured formation enthalpies by 0.06 eV per atom and volumes by 1.6% on average. Its competing phases and elements may have used any of our builds. Put on one zero, their energies agreed within 0.13 meV per atom in nine of ten, but about one magnetic run in fifty ended in another state."}, "notes": ["A learned potential took the relaxation's first steps, and DFT finished it. No distortion of lower symmetry was looked for, except any that an order of spins or orbitals brings, so the crystal may be unstable against one.", "The hull is built from a list of measured and predicted phases of these elements, in the same method. Most of those were relaxed by a learned potential and then loosely by DFT, which in a few left the potential's cell as it was.", "In our tests the cohesive energies of 22 transition metals missed by 0.4 eV per atom on average, and a compound carries its elements' errors in proportion.", "The states at the Fermi level are averaged over about 0.1 eV.", "The formation energy is relative to bcc Ba, ferromagnetic fcc Ni and black As (not its usual form)."], "values": {"formation_energy_eV_per_atom": -0.563, "energy_above_hull_meV_per_atom": 36, "cohesive_energy_eV_per_atom": 3.82, "band_gap_eV": 0.0, "states_at_fermi_level_per_eV_per_atom": 0.44, "unenhanced_sommerfeld_coefficient_mJ_per_K2_per_mol_of_atoms": 1.05, "density_g_per_cm3": 6.3, "volume_Å3_per_atom": 20.88, "magnetic_order": "none", "dimensions_of_bonding": 3, "is_polar": false, "nearest_neighbours_Å": {"Ni–As": 2.29, "Ba–As": 3.41}, "neighbours": {"Ba": "16 As (8 at 3.41 to 3.43 and 8 at 3.89 to 4.01 Å) and 8 Ni (4 at 3.73 and 4 at 3.92 Å)", "Ni": "4 As (2 at 2.29 and 2 at 2.30 Å) [NiAs₄ tetrahedron, angles 101 to 117°]", "As": "2 Ni at 2.29 and 2.30 Å (79° apart), 2 As at 2.54 Å and 4 Ba (2 at 3.41 to 3.43 and 2 at 3.89 to 4.01 Å)"}, "shortest_distances_of_other_pairs_Å": {"Ni–Ni": 2.93}, "lowest_mixture_of_other_formulas": [{"formula": "NiAs2", "space_group": "Pnnm", "share_of_atoms": 0.498, "formation_energy_eV_per_atom": -0.28, "structure_is_from": "the Materials Project"}, {"formula": "Ba3As4", "space_group": "Fdd2", "share_of_atoms": 0.302, "formation_energy_eV_per_atom": -1.203, "structure_is_by_analogy": true}, {"formula": "BaNi9As5", "space_group": "P6_3/mmc", "share_of_atoms": 0.199, "formation_energy_eV_per_atom": -0.484, "structure_is_from": "the Materials Project"}], "energy_above_that_mixture_meV_per_atom": 36}, "structure": {"origin_choice": 2, "cell": {"a": 5.662, "b": 10.248, "c": 20.152}, "sites": [["Ba", "8a", 0.125, 0.125, 0.125], ["Ni", "16g", 0.125, 0.125, 0.5043], ["As", "32h", 0.0705, 0.3143, 0.564]], "relaxed_in": "r²SCAN", "before_relaxation": {"source": "a calculated one, made by putting other elements into a structure from the Materials Project or the Crystallography Open Database and relaxing it with the learned potential PET-OMat", "space_group": "Fddd", "origin_choice": 2, "cell": {"a": 5.713, "b": 10.434, "c": 20.325}, "sites": [["Ba", "8a", 0.125, 0.125, 0.125], ["Ni", "16g", 0.125, 0.125, 0.5041], ["As", "32h", 0.0715, 0.313, 0.5641]]}}, "notes_on_the_results": {"notes": ["Through its 16 As, Ba shares faces with 10 Ba and 8 Ni, edges with 4 Ba, and corners with 8 Ni. Through its 4 As, Ni shares faces with 4 Ba, edges with 2 Ni, and corners with 4 Ba.", "Another structure of this formula, one built by analogy with a form of BaNi₂P₄, in space group Immm, lies 17 meV per atom above the crystal.", "No lower state came from starting with parallel or opposed spins."]}, "run_times": {"relaxation_and_ground_state": ["The learned potential PET-OMat, first guess at the structure, which DFT may not use (14 atoms): 6 s on 4 vCPUs (AMD EPYC).", "r²SCAN single point, 5 runs (14 atoms, spin-polarised): from 6 s to 23 s (both of those: 120 k-points, light settings) on 16 vCPUs, summing to 71 s.", "r²SCAN single point, 6 runs: from 12 s (14 atoms, 120 k-points, light settings) to 1.9 min (28 atoms, 60 k-points, spin-polarised, light settings) on 4 vCPUs, summing to 5.7 min.", "r²SCAN relaxation (14 atoms, 160 k-points, 5 steps): 39 s on 4 vCPUs (AMD EPYC 9R45).", "r²SCAN single point with band energies (14 atoms, 160 k-points, bands at 147 k-points): 32 s on 16 vCPUs (AMD EPYC).", "Together these used 53 vCPU-minutes."]}}